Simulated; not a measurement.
{"formula": "LuY3O6", "space_group": "C2", "property": "point defect", "of": {"defect": "Lu on Y's site", "site": ["Y", "4c", 0.2174, 0.5319, 0.4671]}, "method": {"name": "DD-RSH-CAM supercell at one k-point, with the atoms held where r²SCAN left them after a search in PBEsol, and corrected for its size", "program": "VASP 6.6.1, with our DFT code for the band gap and the permittivities, and pydefect 0.10.1 for the correction"}, "notes": ["An electron that might trap itself beside it wasn't sought. This Lu has no valence electron left to give once the defect's charge is 0, so at +2 the further holes are on the host's atoms. Only the nearest neighbours are listed, so longer bonds may be left out.", "In our tests on nine oxides of Zn, Cd or main-group metals, DD-RSH-CAM's gap was always wider than the measured one, by 0.7 eV on average. So this gap may be too wide, and levels may lie nearer one edge or both than is given.", "The remaining notes are on the crystal's structure and ground state.", "The gap in r²SCAN is typically 20 to 30% too narrow, by our tests."], "caution": "Some of these results are doubtful; see the notes after them.", "structure": {"cell": {"a": 14.913, "b": 10.548, "c": 10.543, "beta": 134.99}, "sites": [["Lu", "2a", 0, 0, 0], ["Lu", "2a", 0, 0.498, 0], ["Lu", "4c", 0.249, 0.2819, 0.2166], ["Y", "2b", 0, 0.0636, 0.5], ["Y", "2b", 0, 0.5656, 0.5], ["Y", "4c", 0.0009, 0.2808, 0.2478], ["Y", "4c", 0.0005, 0.7827, 0.7504], ["Y", "4c", 0.2174, 0.5319, 0.4671], ["Y", "4c", 0.2187, 0.0319, 0.969], ["Y", "4c", 0.249, 0.7819, 0.2809], ["O", "4c", 0.0959, 0.6501, 0.2038], ["O", "4c", 0.0981, 0.4119, 0.4879], ["O", "4c", 0.0995, 0.1517, 0.995], ["O", "4c", 0.1017, 0.9104, 0.7087], ["O", "4c", 0.128, 0.9249, 0.2778], ["O", "4c", 0.1285, 0.423, 0.9793], ["O", "4c", 0.1301, 0.1409, 0.4787], ["O", "4c", 0.1305, 0.6427, 0.7814], ["O", "4c", 0.1395, 0.8818, 0.0202], ["O", "4c", 0.1409, 0.1842, 0.7626], ["O", "4c", 0.1417, 0.3798, 0.2587], ["O", "4c", 0.1432, 0.6863, 0.5239]], "relaxed_in": "r²SCAN", "starting_structure": "a guess, made by putting other elements into another crystal's structure, and relaxing or resizing it with learned potentials"}, "values": {"host_band_gap_eV": 7.02, "stable_charges": null, "transition_levels": [{"charges": "+2/0", "above_valence_band_eV": null, "below_conduction_band_eV": null}, {"charges": "0/-1", "above_valence_band_eV": null, "below_conduction_band_eV": null}]}, "ground_state": {"method": "r²SCAN", "program": "our DFT code", "energy_above_hull_meV_per_atom": 2, "magnetic_order": "none"}, "notes_on_the_results": {"notes": ["Charges from +2 to −2 were calculated, in a supercell of 80 atoms whose images lie 10.5 Å apart. There, at one mean-value k-point, away from Γ, VASP relaxed 19 defect structures with PBEsol, and then, with r²SCAN, the best at each charge that the defect held. A relaxation stops, often at its first step in the second functional, once it is predicted to gain under 4 meV more in the first or 8 meV in the second, and that gain is counted. One that runs out of steps may have up to 50 meV left. The size correction (after Kumagai and Oba) uses a static permittivity of 12.7 to 12.9 by axis. Of three sites it is on the one that is lowest at a charge of 0, by 0.00 and 0.01 eV in PBEsol. Its other charges were started only there, and on another site its levels may differ. Of the seven sites that Y has, only three were calculated.", "VASP then ran DD-RSH-CAM on six of the defect's structures and on the perfect cell, with the atoms held. Those are the states that were stable in r²SCAN or might become so, and the hybrid hasn't tested any other charge. The valence-band top is the perfect cell's highest level, moved by r²SCAN's step from its k-point to the true top, and the gap of 7.0 eV is DD-RSH-CAM's by our DFT code. DD-RSH-CAM's share of exact exchange falls from 100% at short range to 26% at long range, which is the inverse of the crystal's electronic permittivity, and is half way between at 0.3 Å.", "The study in r²SCAN has these doubts. At a charge of −1, but for the move of the conduction-band bottom to HSE06's, electrons are bound hardly more deeply than in the perfect crystal, if at all, and may lie on the host. So that charge isn't counted. A hole traps itself beside it by 0.53 eV, and in the perfect crystal by 0.49 eV, so the defect hardly binds it, and the energy and levels at a charge of +1 aren't counted. Whether a charge more positive than 0 is stable isn't known, since that turns on an energy that this method can't give. Whether a charge more negative than 0 is stable isn't known, since that turns on an energy that this method can't give. The hybrid ran only on its structures, so a level beside a charge of +1 and −1 isn't settled here either.", "As the Fermi level rises through the gap, the defect's charge seems to go from +2 to 0, then −1. (+2/0) isn't settled, and came out 1.42 eV above the valence-band top and 5.60 eV below the conduction-band bottom. It takes more than one electron at once (negative U), and there the charge +1 lies 0.22 eV higher. (0/−1) isn't settled, and came out 6.52 eV above the valence-band top and 0.50 eV below the conduction-band bottom.", "Counting from the valence-band top, the study from r²SCAN's energies, in HSE06's gap of 5.6 eV, has (+2/+1) unsettled at 0.06 eV; (+1/0) at 0.53 eV; (0/−1) at 5.37 eV. That puts (+1/0) 5.07 eV and (0/−1) 0.22 eV below HSE06's conduction-band bottom. That study's energy at a charge of +1 isn't plain r²SCAN's, whose self-interaction tends to spread a carrier. The trapped hole's energy is taken from its orbital, as calculated in the same structure without that carrier. Not all of that study's levels are settled.", "At a charge of 0, it has 6 O at 2.20 to 2.30 Å, where Y had 6 O at 2.23 to 2.33 Å. At a charge of −1, with one unpaired electron and 76% of the atoms' spin on four Y, it has 6 O at 2.20 to 2.31 Å, where Y had 6 O at 2.23 to 2.33 Å. At a charge of +2, it has 6 O at 2.17 to 2.23 Å, where Y had 6 O at 2.23 to 2.33 Å, and 2 O atoms have moved 0.8 to 0.9 Å off their sites, and two O have formed a bond of 1.53 Å.", "At a charge of +2, DD-RSH-CAM leaves a force of 1.3 eV/Å, net of any in the perfect cell, on an atom, so that state might gain up to some tenths of an eV by relaxing. With self-interaction taken out, the study in r²SCAN traps a hole 0.53 eV from the valence-band top, at a charge of +1. Methods can differ by half an eV or more on such a carrier, even on one structure."], "on_the_method": {"known_error": "This sort of defect wasn't checked systematically, but donors' levels deeper than 0.1 eV were 0.4 eV from measured ones on average, and anion vacancies' 0.2 eV."}}, "run_times": {"this_property": ["Our DFT code, r²SCAN DFPT permittivity and Born charges with their ground state (40 atoms, 24 k-points, further k-points of its own for the field's response): 58 s on 16 vCPUs (AMD EPYC).", "Our DFT code, RPA@r²SCAN dielectric matrix at one q-point with its ground state (40 atoms, 1 k-point, 2,447 empty bands, 100 eV screening cutoff): 45 s on 16 vCPUs (AMD EPYC).", "Our DFT code, DD-RSH-CAM single point (40 atoms, 2×2×2 k-mesh): 2.1 min on 16 vCPUs (AMD EPYC).", "Our DFT code, DD-RSH-CAM's screened stand-in single point with band energies (40 atoms, 2×2×2 k-mesh, bands at 2 k-points): 3.7 min on 16 vCPUs (AMD EPYC).", "Our DFT code, r²SCAN single point (40 atoms, 24 k-points): 16 s on 16 vCPUs (AMD EPYC).", "Our DFT code, HSE06 single point with band energies (40 atoms, 2×2×2 k-mesh, bands at 2 k-points): 5.1 min on 16 vCPUs (AMD EPYC).", "Our DFT code, r²SCAN single point with band energies (40 atoms, 32 k-points, bands at 4 k-points): 25 s on 16 vCPUs (AMD EPYC).", "Our DFT code, r²SCAN DFPT Γ-point phonons, permittivity and Born charges with their ground state (40 atoms, 24 k-points, further k-points of its own for the field's response): 5.0 min on 16 vCPUs (AMD EPYC).", "pydefect, finite-size charge corrections, 29 runs: 2 to 7 s each on 4 vCPUs, summing to 81 s.", "Its runs, timed or not, include those on the perfect crystal, and the semilocal search for the defect's structures."]}}